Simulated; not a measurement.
{"formula": "Pd2HfSn", "space_group": "Fm-3m", "property": "Mössbauer parameters", "of": {"nucleus": "119Sn"}, "method": {"name": "r²SCAN", "program": "dft", "known_error": "In our tests its isomer shifts missed 27 measured ones by 0.12 mm/s on average, and its splittings were typically a quarter off, and too large for tin(II)."}, "notes": ["The parameters are for atoms at rest. Velocities are for the γ ray of 23.87 keV.", "The isomer shift is against CaSnO₃ or SnO₂, from the density at the nucleus by a straight line that is fitted to the measured shifts of 27 sites. How well it ranks similar crystals hasn't been tested.", "The values leave out spin–orbit coupling."], "values": {"sites": {"Sn": {"isomer_shift_mm_per_s": 1.31, "quadrupole_splitting_mm_per_s": 0}}}, "structure": {"cell": {"a": 6.56}, "sites": [["Pd", "8c", 0.25, 0.25, 0.25], ["Hf", "4a", 0, 0, 0], ["Sn", "4b", 0.5, 0.5, 0.5]], "relaxed_in": "r²SCAN", "starting_structure": "a calculated one from the Materials Cloud three-dimensional crystals database, as copied in the data set Massive Atomic Diversity"}, "ground_state": {"method": "r²SCAN", "program": "dft", "energy_above_hull_meV_per_atom": 59, "magnetic_order": "none"}, "notes_on_the_results": {"notes": ["By Löwdin's projections, Sn's valence shell holds 1.28 s and 3.12 p electrons. These counts move charge from anions to cations, so they compare only between sites with like neighbours, and to about 0.03 electron. In a few test crystals an s electron was worth about +3.6 mm/s of shift, and a p electron −0.4."]}, "run_times": {"this_property": ["r²SCAN single point with electric field gradients, 2 runs (4 atoms): 17 s (18×18×18 k-mesh) and 22 s (24×24×24 k-mesh) on 4 vCPUs (AMD EPYC).", "r²SCAN single point (4 atoms, 14×14×14 k-mesh): 14 s on 4 vCPUs (AMD EPYC).", "Together these used 3.5 vCPU-minutes."]}}